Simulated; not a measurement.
{"formula": "Ag2ZnSnS4", "space_group": "I-4", "property": "Seebeck coefficient against doping and temperature", "of": {"carriers": "electrons"}, "method": {"name": "Boltzmann equation at a constant relaxation time, on HSE06's bands with spin–orbit coupling, as our own script fitted them to its levels and r²SCAN's", "program": "The DFT code and BoltzTraP2 26.3.1", "known_error": "In our tests on 16 doped crystals with gaps under 1 eV in r²SCAN, it missed 66 measured coefficients by 20 μV/K in the median, and nine in ten by under 70."}, "notes": ["BoltzTraP2 interpolated the bands from 187 k-points that symmetry leaves distinct, and misses further points near the edges by about 1 meV.", "Each mass is that of one parabolic band with as many electrons and the same conductivity or Seebeck coefficient.", "The values without an axis are for grains of all orientations side by side.", "While one sign of carrier conducts, the coefficient depends on how the relaxation time changes with energy, and not on its length. The second set of values has scattering in proportion to the density of states, which in doped crystals missed measurements by more, nearly always falling short, and sometimes had the wrong sign.", "The highest power factor is sought among the dopings of 10¹⁷ to 10²¹ per cm³ that give the coefficient the carriers' own sign, and leave the Fermi level within 0.5 eV of the gap.", "Doping only moves the Fermi level in the static crystal's bands, which is crude at 10²¹ per cm³. Phonon drag and polarons are left out, and whether the crystal can be so doped or so heated isn't calculated.", "The remaining notes are on the crystal's structure and ground state.", "r²SCAN puts Cu's and Ag's filled d levels too high, so such a compound's gap is typically 0.6 to 1.1 eV too narrow, and can close."], "caution": "Some of these results are doubtful; see the notes after them.", "values": {"net_doping_per_cm3": [1e+18, 1e+19, 1e+20, 1e+21], "seebeck_coefficient_microvolt_per_K": {"300 K": [-280, -112, -30, null], "600 K": [-372, -186, -60, null], "900 K": [-428, -237, -89, null]}, "seebeck_coefficient_with_scattering_by_density_of_states_microvolt_per_K": {"300 K": [-229, -73, -8, null], "600 K": [-315, -134, -20, null], "900 K": [-367, -177, -34, null]}, "seebeck_coefficient_by_axis_microvolt_per_K": {"a": {"300 K": [-280, -112, -30, null], "600 K": [-372, -186, -60, null], "900 K": [-428, -237, -89, null]}, "c": {"300 K": [-280, -112, -30, null], "600 K": [-371, -185, -60, null], "900 K": [-428, -237, -89, null]}}, "conductivity_over_relaxation_time_1e18_per_ohm_m_s": {"300 K": [0.14, 1.3, 10, null], "600 K": [0.13, 1.3, 9.7, null], "900 K": [0.12, 1.2, 9.3, null]}, "conductivity_over_relaxation_time_by_axis_1e18_per_ohm_m_s": {"a": {"300 K": [0.14, 1.3, 9.8, null], "600 K": [0.13, 1.2, 9.5, null], "900 K": [0.12, 1.1, 9.1, null]}, "c": {"300 K": [0.15, 1.4, 10, null], "600 K": [0.14, 1.3, 10, null], "900 K": [0.13, 1.2, 9.7, null]}}, "undoped_seebeck_coefficient_microvolt_per_K": {"900 K": -626}, "undoped_seebeck_coefficient_with_scattering_by_density_of_states_microvolt_per_K": {"900 K": -909}, "undoped_seebeck_coefficient_by_axis_microvolt_per_K": {"a": {"900 K": -620}, "c": {"900 K": -637}}, "undoped_conductivity_over_relaxation_time_1e18_per_ohm_m_s": {"900 K": 0.00021}, "undoped_conductivity_over_relaxation_time_by_axis_1e18_per_ohm_m_s": {"a": {"900 K": 0.00021}, "c": {"900 K": 0.00022}}, "undoped_carriers_of_each_sign_per_cm3": {"900 K": 1500000000000000.0}, "fermi_level_above_the_conduction_band_bottom_eV": {"300 K": [-0.01, 0.08, 0.34, null], "600 K": [-0.09, 0.05, 0.33, null], "900 K": [-0.19, 0.0, 0.31, null]}, "conductivity_mass_in_electron_masses": {"300 K": [0.2, 0.21, 0.28, null], "600 K": [0.22, 0.22, 0.29, null], "900 K": [0.23, 0.24, 0.3, null]}, "seebeck_mass_in_electron_masses": {"300 K": [0.19, 0.19, 0.22, null], "600 K": [0.19, 0.2, 0.22, null], "900 K": [0.2, 0.2, 0.23, null]}, "highest_power_factor_over_relaxation_time_1e10_W_per_m_K2_s": {"300 K": 1.7, "600 K": 4.6, "900 K": 8.2}, "doping_at_that_power_factor_per_cm3": {"300 K": 7e+18, "600 K": 2e+19, "900 K": 4e+19}, "seebeck_coefficient_at_that_power_factor_microvolt_per_K": {"300 K": -133, "600 K": -138, "900 K": -139}, "gap_of_these_bands_eV": 1.63}, "structure": {"cell": {"a": 5.818, "c": 10.861}, "sites": [["Ag", "2a", 0, 0, 0], ["Ag", "2c", 0, 0.5, 0.25], ["Zn", "2b", 0, 0, 0.5], ["Sn", "2d", 0, 0.5, 0.75], ["S", "8g", 0.2238, 0.2448, 0.6213]], "relaxed_in": "r²SCAN", "starting_structure": "a calculated one from the Alexandria database"}, "ground_state": {"method": "r²SCAN", "program": "dft", "energy_above_hull_meV_per_atom": 0, "magnetic_order": "none"}, "notes_on_the_results": {"notes": ["The bands are r²SCAN's, corrected by a fit to HSE06's own levels at 42 k-points. Near the edges the fit misses a point that is left out of it by about 2 meV, on average.", "The bands have a gap of 1.63 eV, against a gap of 0.95 eV in r²SCAN with spin–orbit coupling.", "Within 0.3 eV of their bottom, the conduction bands have minima at Γ (one valley).", "The undoped values hang on the gap, and the coefficient above all on the assumption that electrons and holes have the same relaxation time. At 900 K they hold only for a perfect crystal, since a real one's defects can outnumber so few carriers. At 900 K the coefficient can be tens of μV/K off, since the sums count no state over 18 kT from the Fermi level. At 300 and 600 K the gap is too wide for the sums to give them.", "A null Seebeck coefficient at one doping is where the Fermi level would lie over 0.5 eV beyond the gap, which wasn't calculated."]}, "run_times": {"this_property": ["r²SCAN+SOC single point with band energies, 6 runs (8 atoms, 5×5×5 k-mesh): from 8 s (bands at 6 k-points) to 28 s (bands at 101 k-points) on 16 vCPUs (AMD EPYC), summing to 89 s.", "Gaussian-process model of a hybrid's correction to the bands, 3 runs: 1 to 2 s each on 4 vCPUs (AMD EPYC), summing to 5 s.", "HSE06+SOC single point with band energies, 2 runs (8 atoms, 3×3×3 k-mesh, light settings): 91 s (bands at 16 k-points) and 99 s (bands at 20 k-points) on 16 vCPUs (AMD EPYC).", "BoltzTraP2, band interpolation and Boltzmann transport (8 atoms, 10 bands, 187 irreducible k-points): 16 s on 4 vCPUs (AMD EPYC).", "BoltzTraP2, band interpolation and search for valleys (8 atoms, 10 bands, 187 irreducible k-points): 14 s on 4 vCPUs (AMD EPYC).", "Together these used 77 vCPU-minutes."]}}